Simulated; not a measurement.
{"formula": "PdGe", "space_group": "P6_3/mmc", "property": "electric field gradients and quadrupole couplings", "method": {"name": "r²SCAN", "program": "our DFT code", "known_error": "In our tests on 74 crystals, 83 quadrupole couplings of various elements lay typically 10% from the measured ones, and within 25% four times in five, though small ones can be far off."}, "notes": ["The gradients are for atoms at rest. Vzz is the tensor's principal value of largest size. A coupling is the size of eQVzz/h, for the isotope's tabulated quadrupole moment Q (Stone, IAEA, INDC(NDS)-0833, 2021).", "The gradient at Pd is what is left of large parts that cancel. In our repeats of gradients over 0.3 × 10²¹ V/m² that passed our other checks, our DFT code's and VASP's sizes differed by over a quarter at 3 of 36 sites of Pd and 12 of 55 of Pt."], "caution": "Some of these results are doubtful; see the notes after them.", "structure": {"cell": {"a": 3.691, "c": 5.71}, "sites": [["Pd", "2a", 0, 0, 0], ["Ge", "2c", "1/3", "2/3", 0.25]], "relaxed_in": "r²SCAN", "starting_structure": "a calculated one from the Open Quantum Materials Database"}, "values": {"sites": {"Pd": {"Vzz_1e21_V_per_m2": -7.08, "asymmetry": 0.0, "isotope": "105Pd", "quadrupole_coupling_size_MHz": 113, "highest_NQR_line_MHz": 33.9}, "Ge": {"Vzz_1e21_V_per_m2": -0.32, "asymmetry": 0.0, "Vzz_axis": "along c", "isotope": "73Ge", "quadrupole_coupling_size_MHz": 1.51, "highest_NQR_line_MHz": 0.252}}}, "ground_state": {"method": "r²SCAN", "program": "our DFT code", "energy_above_hull_meV_per_atom": 98, "magnetic_order": "none"}, "notes_on_the_results": {"notes": ["At Ge, a coarser mesh of k-points changes the gradient by 6%.", "By Löwdin's projections, Ge's p orbital along the axis of Vzz holds 0.91 electrons, and the two across it 0.88 each on average. These counts move charge from anions to cations, so they compare only between sites with like neighbours, and to about 0.03 electron. In our tests an imbalance of under 0.2 electron followed the gradient poorly.", "At Pd, a coarser mesh of k-points may change the gradient by up to a quarter, or by 0.04 × 10²¹ V/m² where it is small.", "The remaining notes are on the crystal's structure and ground state.", "The crystal lies 98 meV per atom above another structure of this formula, a measured one (COD 1541126) in space group Pnma."]}, "run_times": {"this_property": ["Our DFT code, r²SCAN single point with electric field gradients (4 atoms, 18,000 k-points): 12 s on 16 vCPUs (AMD EPYC).", "Our DFT code, r²SCAN single point with electric field gradients (4 atoms, 7,260 k-points): 21 s on 4 vCPUs (AMD EPYC).", "Our DFT code, r²SCAN single point (4 atoms, 3,888 k-points): 19 s on 4 vCPUs (AMD EPYC).", "Together these used 5.9 vCPU-minutes."]}}